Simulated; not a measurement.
{"formula": "NbVO5", "space_group": "Pnma", "property": "surface energy and band edges", "of": {"face": "(0 1 1)", "termination": "O, with half a plane of O at 0.68 Å and V at 1.64 Å beneath it as cut"}, "method": {"name": "r²SCAN on a slab, with HSE06 for the band edges that are marked so", "program": "dft", "known_error": "In our tests on ten faces, ionisation energies were on average 0.4 eV off in HSE06 and 0.8 in r²SCAN, and up to 1.1 and 1.7 too low (MgO), and seven faces' affinities 0.3 and 0.4 eV off on average, and up to 0.9 and 1.2; the surface energy is untested."}, "notes": ["The band edges are the crystal's own, and leave out the face's states in the gap.", "The cut isn't flat, but goes round some atoms.", "The cut breaks 5.6 Nb–O (1.90 to 2.06 Å) bonds per nm², for the two new faces together.", "The slab is bare and stoichiometric. A learned potential (PET-OMat) chose its cut and starting positions, from which r²SCAN relaxed it, with its middle held. A reconstruction may have been missed.", "The remaining notes are on the crystal's structure and ground state.", "In our tests on thirteen oxides of pentavalent V, the gap in r²SCAN was from 13% narrower than the measured one to 30% wider, and more often wider."], "caution": "Some of these results are doubtful; see the notes after them.", "structure": {"cell": {"a": 11.902, "b": 5.557, "c": 6.981}, "sites": [["Nb", "4c", 0.0588, 0.25, 0.1564], ["V", "4c", 0.346, 0.25, 0.9706], ["O", "4a", 0, 0, 0], ["O", "4c", 0.2045, 0.25, 0.0285], ["O", "4c", 0.4233, 0.25, 0.1776], ["O", "8d", 0.1237, 0.5011, 0.3426]], "relaxed_in": "r²SCAN", "starting_structure": "a calculated one from the Materials Cloud three-dimensional crystals database, as copied in the data set Massive Atomic Diversity", "slab": {"atoms": 140, "thickness_A": 21.7, "surface_cell": {"a": 8.92, "b": 11.9, "gamma": 90.0}}}, "values": {"surface_energy_J_per_m2": 0.59, "ionisation_energy_eV": 9.22, "electron_affinity_eV": 6.88, "ionisation_energy_hse06_eV": 9.97, "electron_affinity_hse06_eV": 6.69, "gap_at_face_eV": 1.77, "filled_surface_states_above_valence_top_eV": 0.57, "tensile_surface_stress_averaged_over_directions_N_per_m": 0.8, "outer_atoms_move_out_from_slab_middle_A": {"O": {"least": -0.04, "greatest": 0.08}}}, "ground_state": {"method": "r²SCAN", "program": "dft", "energy_above_hull_meV_per_atom": 0, "magnetic_order": "none"}, "notes_on_the_results": {"notes": ["The surface energy isn't converged with thickness: a thinner slab gives 0.54 J/m²."]}, "run_times": {"this_property": ["The learned potential PET-OMat, first guess at the structure, which DFT may not use (28 atoms): 9 s on 4 vCPUs (Intel Xeon).", "The learned potential PET-OMat, screening and relaxations of candidate slabs, 3 runs (at most 128 atoms): from 2.9 min (1 face) to 18 min (13 faces) on 16 vCPUs, summing to 28 min.", "r²SCAN relaxation in a fixed cell, 8 runs (cell with vacuum): from 35 s (28 atoms, 9 k-points, 6 steps) to 43 min (140 atoms, 4 k-points, 14 steps) on 16 vCPUs, summing to 1.7 h.", "r²SCAN single point, 6 runs: from 13 s (28 atoms, 36 k-points) to 1.9 min (56 atoms, 3 k-points, cell with vacuum) on 4 vCPUs (AMD EPYC), summing to 4.1 min.", "r²SCAN single point, 10 runs: from 15 s (28 atoms, 108 k-points) to 6.2 min (140 atoms, 6 k-points, cell with vacuum) on 16 vCPUs (AMD EPYC), summing to 18 min.", "r²SCAN single point with band energies, 4 runs (cell with vacuum): from 1.8 min (56 atoms, 12 k-points, bands at 22 k-points) to 24 min (140 atoms, 6 k-points, bands at 14 k-points) on 16 vCPUs (AMD EPYC), summing to 36 min.", "r²SCAN single point with band energies, 2 runs (28 atoms, bands at 1 k-point): 13 s (18 k-points) and 15 s (24 k-points) on 4 vCPUs (AMD EPYC).", "HSE06 single point with band energies (28 atoms, 24 k-points, bands at 1 k-point): 2.1 min on 16 vCPUs (AMD EPYC).", "HSE06 single point, 3 runs (cell with vacuum): from 3.4 min (28 atoms, 6 k-points) to 2.1 h (56 atoms, 6 k-points) on 16 vCPUs (AMD EPYC), summing to 2.5 h.", "HSE06 single point (84 atoms, 4 k-points, cell with vacuum): 2.2 h on 32 vCPUs (AMD EPYC).", "Together these used 160 vCPU-hours.", "These runs were for 4 cuts of its faces together."]}}